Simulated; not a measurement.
{"formula": "Th2RuB10", "space_group": "Pbam", "property": "Mössbauer parameters", "of": {"nucleus": "99Ru"}, "method": {"name": "r²SCAN", "program": "dft", "known_error": "In our tests its isomer shifts missed 11 measured ones by 0.06 mm/s on average, of a range of 1.9."}, "notes": ["The parameters are for atoms at rest. Velocities are for the γ ray of 89.4 keV. The coupling is eQVzz, for the excited level's tabulated quadrupole moment Q of +231 mb (Stone, IAEA, INDC(NDS)-0833, 2021).", "The isomer shift is against Ru metal, from the density at the nucleus by a straight line that is fitted to the measured shifts of 11 sites. Four of those are complex ions, which we calculated in salts of our own choice. We haven't compared this nucleus's calculated couplings with measured ones.", "Spin–orbit coupling is left out, which can move the gradients at and beside Th. In our tests it moved some heavy elements' by next to nothing, and Bi's in Bi₂Se₃ by over half."], "caution": "Some of these results are doubtful; see the notes after them.", "values": {"sites": {"Ru": {"isomer_shift_mm_per_s": -0.05, "quadrupole_coupling_mm_per_s": -0.15, "Vzz_1e21_V_per_m2": -1.88, "asymmetry": 0.2, "Vzz_axis": "at 24° to its shortest bond (to B)"}}}, "structure": {"cell": {"a": 5.731, "b": 11.453, "c": 4.197}, "sites": [["Th", "4g", 0.2172, 0.3688, 0], ["Ru", "2b", 0, 0, 0.5], ["B", "4h", 0.0589, 0.1927, 0.5], ["B", "4h", 0.1189, 0.5426, 0.5], ["B", "4h", 0.1319, 0.6968, 0.5], ["B", "8i", 0.2206, 0.1186, 0.1994]], "relaxed_in": "r²SCAN", "starting_structure": "a guess, made by putting other elements into another crystal's structure, and relaxing or resizing it with learned potentials"}, "ground_state": {"method": "r²SCAN", "program": "dft", "energy_above_hull_meV_per_atom": 0, "magnetic_order": "none"}, "notes_on_the_results": {"notes": ["At Ru, a coarser mesh of k-points changes the quadrupole coupling by 0.02 mm/s.", "By Löwdin's projections, Ru's d orbitals hold 7.15 electrons, and dxy + dx²−y² − (dxz + dyz)/2 − dz² is +0.32, with z along the axis of Vzz. These counts move charge from anions to cations, so they compare only between sites with like neighbours, and to about 0.03 electron. A positive imbalance makes Vzz more positive, but uneven p orbitals, which aren't counted, often outweigh it."]}, "run_times": {"this_property": ["r²SCAN single point with electric field gradients, 2 runs (26 atoms): 11 s (180 k-points) and 16 s (378 k-points) on 16 vCPUs (Intel Xeon).", "r²SCAN single point (26 atoms, 288 k-points): 31 s on 16 vCPUs (Intel Xeon).", "Together these used 15 vCPU-minutes."]}}